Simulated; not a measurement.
{"formula": "Cr3Co5", "space_group": "Cmmm", "property": "plasma frequency and Fermi velocity", "method": {"name": "r²SCAN", "program": "The DFT code and BoltzTraP2 26.3.1", "known_error": "In our tests on 28 metals, its plasma frequencies missed the measured ones by 13% in the median and were mostly too high, most of all in the magnets Fe and FeSn, at 1.7 and 2.6 times the measured."}, "notes": ["BoltzTraP2 interpolated the bands from 360 irreducible k-points. The sums over the Fermi surface are at 300 K, without spin–orbit coupling. The plasma frequency is Drude's, unscreened. All electrons are taken to have one mean free path λ, which isn't calculated. Correlations that make electrons heavier are left out.", "These are the figures of the magnetic order that is given, and can change much with that order.", "The remaining notes are on the crystal's structure and ground state.", "r²SCAN puts the magnetic metals Cr, Fe and Co too low in energy beside many of their compounds, so one that has been made can seem unstable, most of all where that element is among its competing phases.", "r²SCAN can give a metal moments that are too large, or that the real one lacks, and can choose the wrong order.", "r²SCAN's large moments on Cr made several metals' volumes over 5% too large in our tests."], "values": {"plasma_frequency_eV": 2.94, "rms_fermi_velocity_1e5_m_per_s": 2.56, "resistivity_times_mean_free_path_1e-16_ohm_m2": 18.4, "lowest_plasma_frequency_eV": 2.58, "highest_plasma_frequency_eV": 3.28, "resistivity_times_mean_free_path_along_best_axis_1e-16_ohm_m2": 14.8, "resistivity_times_mean_free_path_along_worst_axis_1e-16_ohm_m2": 24.2, "spin_polarisation_of_current_percent": 1}, "structure": {"cell": {"a": 7.007, "b": 7.46, "c": 3.557}, "sites": [["Cr", "2a", 0, 0, 0], ["Cr", "4h", 0.245, 0, 0.5], ["Co", "2b", 0.5, 0, 0], ["Co", "4e", 0.25, 0.25, 0], ["Co", "4j", 0, 0.2636, 0.5]], "relaxed_in": "r²SCAN", "starting_structure": "a calculated one from the Alexandria database"}, "ground_state": {"method": "r²SCAN", "program": "dft", "energy_above_hull_meV_per_atom": 173, "magnetic_order": "ferrimagnetic"}, "notes_on_the_results": {"notes": ["The plasma frequency is 3.28 eV along c, 2.91 along a and 2.58 along b, with a root mean square of 2.94.", "The resistivity times λ is 14.8 × 10⁻¹⁶ Ω m² along c, 18.3 along a and 24.2 along b, with a harmonic mean of 18.4.", "The mean plasma frequency is 2.09 eV for the majority spin and 2.07 eV for the minority spin, which add in squares. In these sums the two spins have 0.05 and 0.53 states per eV and atom, with root-mean-square velocities of 6.09 and 1.89 × 10⁵ m/s. With one relaxation time, the current's spin polarisation is 1%, in favour of the majority spin."]}, "run_times": {"this_property": ["r²SCAN single point with band energies, 3 runs (8 atoms, 882 k-points, spin-polarised): from 20 s (bands at 142 k-points) to 27 s (bands at 320 k-points) on 16 vCPUs (AMD EPYC), summing to 69 s.", "BoltzTraP2, band interpolation and Boltzmann transport, 2 runs (8 atoms, 20 bands): 8 s (142 irreducible k-points) and 9 s (360 irreducible k-points) on 4 vCPUs (AMD EPYC).", "Together these used 20 vCPU-minutes."]}}